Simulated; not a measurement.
{"formula": "Ba2Ge", "space_group": "Pnma", "property": "Raman spectrum", "method": {"name": "harmonic modes at Γ, from force constants and Raman tensors by perturbation theory in r²SCAN, with Placzek's formula for a powder's areas at 532 nm and 300 K, off resonance", "program": "The DFT code, with our own scripts for the modes, their symmetries and their areas", "known_error": "In our tests on 40 insulators, half of 110 measured Raman lines were met within 1.4%, and nine in ten within 7%."}, "notes": ["Strongest means of largest area. Widths aren't calculated, and a narrow line may stand taller.", "Only a few kinds of bond are examined in naming a mode's motion, so it may also stretch others."], "caution": "Some of these results are doubtful; see the notes after them.", "values": {"lines_allowed_by_symmetry": 18, "strongest_line_cm-1": null, "strongest_line_percent_of_area": null, "strongest_line_efficiency_1e-9_per_cm_per_sr": null, "total_efficiency_1e-9_per_cm_per_sr": null, "lines": [{"frequency_cm-1": 43, "symmetry": "Ag", "area_percent_of_strongest": null, "kinetic_energy_and_motion": "Ba 88%"}, {"frequency_cm-1": 47, "symmetry": "B1g", "area_percent_of_strongest": null, "kinetic_energy_and_motion": "Ba 88%"}, {"frequency_cm-1": 53, "symmetry": "B3g", "area_percent_of_strongest": null, "kinetic_energy_and_motion": "Ba 81%, Ge 19%"}, {"frequency_cm-1": 54, "symmetry": "Ag", "area_percent_of_strongest": null, "kinetic_energy_and_motion": "Ba 97%"}, {"frequency_cm-1": 56, "symmetry": "B2g", "area_percent_of_strongest": null, "kinetic_energy_and_motion": "Ba 98%"}, {"frequency_cm-1": 66, "symmetry": "Ag", "area_percent_of_strongest": null, "kinetic_energy_and_motion": "Ba 84%, Ge 16%"}, {"frequency_cm-1": 68, "symmetry": "B3g", "area_percent_of_strongest": null, "kinetic_energy_and_motion": "Ba 79%, Ge 21%"}, {"frequency_cm-1": 73, "symmetry": "B2g", "area_percent_of_strongest": null, "kinetic_energy_and_motion": "Ba 99%"}, {"frequency_cm-1": 75, "symmetry": "B1g", "area_percent_of_strongest": null, "kinetic_energy_and_motion": "Ba 55%, Ge 45%"}, {"frequency_cm-1": 79, "symmetry": "B2g", "area_percent_of_strongest": null, "kinetic_energy_and_motion": "Ba 90%"}, {"frequency_cm-1": 85, "symmetry": "Ag", "area_percent_of_strongest": null, "kinetic_energy_and_motion": "Ba 67%, Ge 33%"}, {"frequency_cm-1": 93, "symmetry": "B2g", "area_percent_of_strongest": null, "kinetic_energy_and_motion": "Ba 89%"}, {"frequency_cm-1": 107, "symmetry": "Ag", "area_percent_of_strongest": null, "kinetic_energy_and_motion": "Ge 64%, Ba 36%; stretches Ba–Ge"}, {"frequency_cm-1": 112, "symmetry": "B3g", "area_percent_of_strongest": null, "kinetic_energy_and_motion": "Ge 60%, Ba 40%; stretches Ba–Ge"}, {"frequency_cm-1": 113, "symmetry": "B1g", "area_percent_of_strongest": null, "kinetic_energy_and_motion": "Ba 57%, Ge 43%; stretches Ba–Ge"}, {"frequency_cm-1": 119, "symmetry": "B2g", "area_percent_of_strongest": null, "kinetic_energy_and_motion": "Ge 87%; stretches Ba–Ge"}, {"frequency_cm-1": 126, "symmetry": "Ag", "area_percent_of_strongest": null, "kinetic_energy_and_motion": "Ge 72%, Ba 28%; stretches Ba–Ge"}, {"frequency_cm-1": 133, "symmetry": "B2g", "area_percent_of_strongest": null, "kinetic_energy_and_motion": "Ge 89%; stretches Ba–Ge"}], "optical_modes_by_where_symmetry_allows_them": {"Raman": "6Ag + 3B1g + 6B2g + 3B3g", "infrared": "5B1u + 2B2u + 5B3u", "neither Raman nor infrared": "3Au"}, "mean_electronic_permittivity": null}, "structure": {"cell": {"a": 8.485, "b": 5.443, "c": 10.143}, "sites": [["Ba", "4c", 0.0173, 0.25, 0.1716], ["Ba", "4c", 0.1466, 0.25, 0.5846], ["Ge", "4c", 0.2491, 0.25, 0.9017]], "relaxed_in": "r²SCAN", "starting_structure": "a measured one from the Crystallography Open Database"}, "ground_state": {"method": "r²SCAN", "program": "dft", "energy_above_hull_meV_per_atom": 0, "magnetic_order": "none"}, "notes_on_the_results": {"notes": ["In r²SCAN the crystal has almost no gap, so any laser would be in resonance.", "In r²SCAN the least direct gap is only 0.19 eV, under our limit of 0.7 eV, below which a response of third order depends strongly on the gap, and may not be converged. So the lines' areas, the permittivity and any longitudinal frequency are unsettled, and nothing that rests on them counts as a value.", "Its lines under 50 cm⁻¹ aren't counted among the strongest, in the shares or in the efficiencies. They lie close to the laser's own line, and their areas go nearly as the inverse square of an unsure frequency. As calculated, and in percent of the strongest line above 50 cm⁻¹, those areas are 170 at 43 and 14 at 47 cm⁻¹.", "By the unsettled areas, the line of largest area above 50 cm⁻¹, at 107 cm⁻¹ and of symmetry Ag, has an efficiency of 191593 × 10⁻⁹ per cm and steradian, and 48% of the area of all the lines above 50 cm⁻¹. Together, they have 397513 × 10⁻⁹ per cm and steradian.", "In the vibration at 107 cm⁻¹, with the largest move of an atom taken as 0.1 Å, the first-order changes of length include −0.12 to +0.13 Å for Ba–Ge (3.33 to 3.61 Å long, and changing most at 3.38).", "For the three strongest lines above 50 cm⁻¹ by the unsettled areas, the sites with at least 15% of the kinetic energy are: Ge (64%), Ba2 (19%) and Ba1 (17%) in the Ag line at 107 cm⁻¹; Ge (72%) and Ba2 (27%) in the Ag line at 126 cm⁻¹; Ba2 (56%), Ba1 (28%) and Ge (16%) in the Ag line at 66 cm⁻¹. An element's sites are numbered in the structure's order.", "With a least direct gap of only 0.19 eV in r²SCAN, the Raman strengths are rough, and in our test a gap of 1.2 eV gave ZnO the wrong strongest line. They grow fast as a gap narrows, so any error in the gap shows in them, and a laser of 2.33 eV that is near the real gap, or above it, gives other strengths, by resonance.", "A separate calculation of its harmonic spectrum, by frozen waves, found no imaginary mode at its own wavevectors.", "The remaining notes are on the crystal's structure and ground state.", "In r²SCAN, a gap as narrow as this crystal's is often half the real one, or less."]}, "run_times": {"this_property": ["r²SCAN DFPT Γ-point phonons with their ground state, 2 runs (12 atoms): 61 s (90 k-points) and 2.2 min (320 k-points) on 16 vCPUs (AMD EPYC).", "r²SCAN DFPT Raman tensors and χ⁽²⁾ with their ground state (12 atoms, 45 k-points, 390-point k-mesh for the density and further k-points of its own for the field's response): 23 min on 16 vCPUs (AMD EPYC).", "Together these used 6.9 vCPU-hours."]}}